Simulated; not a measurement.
{"formula": "SrPt2Zn2", "space_group": "I4/mmm", "property": "plasma frequency and Fermi velocity", "method": {"name": "r²SCAN", "program": "The DFT code and BoltzTraP2 26.3.1", "known_error": "In our tests on 28 metals, its plasma frequencies missed the measured ones by 13% in the median and were mostly too high, most of all in the magnets Fe and FeSn, at 1.7 and 2.6 times the measured."}, "notes": ["BoltzTraP2 interpolated the bands from 244 irreducible k-points. The sums over the Fermi surface are at 300 K, without spin–orbit coupling. The plasma frequency is Drude's, unscreened. All electrons are taken to have one mean free path λ, which isn't calculated. Correlations that make electrons heavier are left out."], "structure": {"cell": {"a": 4.247, "c": 21.556}, "sites": [["Sr", "4e", 0, 0, 0.1308], ["Pt", "4d", 0, 0.5, 0.25], ["Pt", "4e", 0, 0, 0.4334], ["Zn", "4c", 0, 0.5, 0], ["Zn", "4e", 0, 0, 0.3161]], "relaxed_in": "r²SCAN", "starting_structure": "a calculated one from the Alexandria database"}, "values": {"plasma_frequency_eV": 4.19, "rms_fermi_velocity_1e5_m_per_s": 6.93, "resistivity_times_mean_free_path_1e-16_ohm_m2": 21.4, "lowest_plasma_frequency_eV": 2.16, "highest_plasma_frequency_eV": 4.9, "resistivity_times_mean_free_path_along_best_axis_1e-16_ohm_m2": 15.9, "resistivity_times_mean_free_path_along_worst_axis_1e-16_ohm_m2": 68.0}, "ground_state": {"method": "r²SCAN", "program": "dft", "energy_above_hull_meV_per_atom": 11, "magnetic_order": "none"}, "notes_on_the_results": {"notes": ["The plasma frequency is 4.90 eV in the ab plane and 2.16 along c, with a root mean square of 4.19. On their own k-mesh, these sums have 0.27 states per eV and atom at the Fermi level.", "The resistivity times λ is 15.9 × 10⁻¹⁶ Ω m² in the ab plane and 68.0 along c, with a harmonic mean of 21.4."]}, "run_times": {"this_property": ["r²SCAN single point with band energies (10 atoms, 243 k-points, bands at 60 k-points): 32 s on 4 vCPUs (Intel Xeon).", "r²SCAN single point with band energies, 4 runs (10 atoms, 243 k-points): from 13 s (bands at 106 k-points) to 23 s (bands at 320 k-points) on 16 vCPUs, summing to 64 s.", "BoltzTraP2, band interpolation and Boltzmann transport, 3 runs (10 atoms, 7 bands): from 8 s (60 irreducible k-points) to 9 s (244 irreducible k-points) on 4 vCPUs (AMD EPYC), summing to 25 s.", "Together these used 21 vCPU-minutes."]}}